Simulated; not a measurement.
{"fragment": "H", "formula": "H", "covered_by": "AlCl*, 4 in the cell, or 4.4 a nm²", "face": "CoAl(110)", "about": "Part of a network of reactions for the thermal atomic layer deposition of CoAl on itself. The slab was cut from the crystal at rev-vdW-DF2's lattice (a = 2.839 Å), and is 6.2 Å thick, with its lowest 50% of atoms held and Al and Co outermost. It's the face that NiAl and RhAl have lowest in rev-vdW-DF2, and its surface energy is 5% above that of CoAl's own lowest, (210), at the middle of the film's range of chemical potentials. In rev-vdW-DF2's tests of this slab with Cl, CO and an adatom, a finer k-mesh than the energies' moved an energy of adsorption by up to 0.02 eV (0.8%), a wider cell (where the site was the same) by 0.006 eV (0.3%), and more held layers by 0.04 eV (1.9%), where the percentages are of those energies' mean size. The clean slab has no moment in rev-vdW-DF2, but r²SCAN+rVV10 has a magnetic state that is 41 meV an atom lower, which isn't used.", "method": "Plane-wave PAW DFT in our DFT code. rev-vdW-DF2 made the structures and vibrations, from starts that learned potentials proposed, and r²SCAN+rVV10, optB88-vdW and RPBE are single points on those structures. optB88-vdW is close kin to rev-vdW-DF2, so their agreement shows little. RPBE has no dispersion, so it binds large fragments too weakly, to the slab and to each other. A star marks what is adsorbed. Energies are electronic, with no zero-point energy unless they say so. PET-MAD ran with D3 dispersion. The slab is Al32Co32, with its lowest 32 atoms held, in a cell of 0.91 nm² by 22.5 Å, with a dipole correction. Its k-mesh is 2×2 shifted for structures and 3×3 shifted for energies, which are extrapolated from a Gaussian smearing of 0.2 eV. Each energy had a search for lower electronic states. rev-vdW-DF2's also tested for a magnet, and the other methods have spin only where it found one. In a bond or a structure the slab's atoms are marked (s) and the layer's (l), and z is from the slab's highest atom under the layer alone. Atoms count as bonded within 1.22 times the sum of their covalent radii plus 0.1 Å, and hollows of different stacking aren't told apart. Wavenumbers are with the slab held still, so by the reduced mass the stretch of a bond to one of its atoms is too low, by up to about half where that atom is much the lighter. The layer is held still too, so the stretch of a heavy atom's bond to one of its light atoms can be several times too low. The layer's copies are spectators, and whatever the equation names is added to them. Every structure has that same count, which stay whole on the slab but are arranged anew, and its energy is taken against the layer alone, as its own search arranged it, which needn't be the lowest way. What is added can squeeze the spectators into the rest of a small cell, which can cost more than on a wide face at this coverage. Only a metal atom that is added, bare or in a complex, may bond to spectators, and not if one of its ligands is their like. Any other bond to one counts as another species, and so as another step. Whether such a layer would form, or last at a process's temperature, isn't tested here.", "the_layer_alone_in_rev-vdW-DF2": {"copies_by_their_bonds": {"Al to 2 Al and 2 Co": 4}}, "known_errors": ["Against 9 binding energies of H, O and small molecules on Ru, Rh and Ir, derived from measurements, the mean absolute error was 0.33 eV (29% of the mean size) in rev-vdW-DF2, 0.49 (43%) in r²SCAN+rVV10, 0.33 (29%) in optB88-vdW and 0.29 (25%) in RPBE. In rev-vdW-DF2, all of them were too strong. RPBE's error is mostly that of NH₃ and two alkanes, which it binds too weakly or not at all. In rev-vdW-DF2, 7 differences between them of over 0.2 eV (0.61 on average) were 25% off, and 100% had the right sign. So rev-vdW-DF2 missed our pass mark (0.2 eV and 25%, with differences under 50% off and 85% right in sign). Trends between faces are barely tested. No measured case had a halogen, a precursor or a large ligand, or was on Mo or a compound.", "That check is of clean faces. Among spectators only two values were checked, water's binding among O on Ru and CO's barrier to burning among O on Rh (with 0.44 of a layer, against the measured 0.5), and the mean absolute error was 0.18 eV (20% of the mean size) in rev-vdW-DF2, 0.33 (37%) in r²SCAN+rVV10, 0.18 (21%) in optB88-vdW and 0.27 (30%) in RPBE. These are too few for a pass.", "A lower arrangement may exist. A fragment that is no step's reactant has seldom had such a start.", "Of 161 random states and tops on covered faces, a search twice as long from another seed found one lower by over 0.1 eV for 29 (18%), by 1.12 eV at most, and only a higher one for 25. It found one for 1 of the 2 that had none.", "In 14 random cases with no spin in the narrower cells, VASP's r²SCAN+rVV10 gave the saddles' heights over their two ends within 0.008 eV of this program's on average (1.0% of their mean size), and 0.04 eV at worst."], "search": "The learned potential PET-MAD relaxed 72 starts, and then 32 changes to the lowest. Some were set aside, as it bonded to a spectator (15 starts). Another learned potential relaxed the lowest again. DFT relaxed 5 of the proposed structures.", "reaction": "0.5 H2(g) → H*", "its_energy_eV": {"covered": {"rev-vdW-DF2": -0.66, "r²SCAN+rVV10": -0.79, "optB88-vdW": -0.6, "RPBE": -0.52, "range": "0.27 eV, 42% of their mean size (0.19 eV without RPBE)", "signs": "agree"}, "clean": {"rev-vdW-DF2": -0.74, "r²SCAN+rVV10": -0.85, "optB88-vdW": -0.68, "RPBE": -0.6}}, "rise_from_the_clean_face_eV": {"rev-vdW-DF2": 0.07, "r²SCAN+rVV10": 0.07, "optB88-vdW": 0.08, "RPBE": 0.08, "range": "0.01 eV, of values near zero (0.01 eV without RPBE)", "signs": "agree"}, "in_rev-vdW-DF2": {"bonded": "H to 2 Co", "bonded_on_the_clean_face": "H to 2 Co", "bonds_to_the_slab_Å": {"H1–Co(s)": [1.66, 1.73]}, "bader_charge_e": -0.38, "work_function_eV": {"the_layer_alone": 5.86, "with_it": 5.81}, "wavenumbers_cm-1": "136 947 1233", "to_the_nearest_spectators_Å": ["H1–Al(l) 2.84", "H1–Al(l) 4.10", "H1–Al(l) 4.89"], "structure_Å": "H1 0.00 0.00 0.79; Co(s) 0.79 1.09 -0.18; Co(s) -0.76 -1.18 -0.22; Al(l) 1.53 2.19 1.74; Al(l) -3.17 2.43 1.72; Al(l) 4.80 -0.24 1.72"}, "run_times": ["a search for a fragment's layers with the learned potential PET-MAD (84 atoms): 1,362 s on 16 vCPUs (AMD EPYC).", "anneals by molecular dynamics, and relaxations with a learned potential, and not DFT (72 atoms): 92 s on one shared H100.", "relaxations with a learned potential, and not DFT, 2 runs (72 to 73 atoms): 1 s each on one shared H100.", "rev-vdW-DF2 relaxation of a slab in our DFT code, 9 runs (72 to 73 atoms): 36 to 128 s each on 16 vCPUs (AMD EPYC, Intel Xeon).", "rev-vdW-DF2 single point on a slab in our DFT code, with a search for lower electronic states, 3 runs (72 to 73 atoms): 34 to 745 s each on 16 vCPUs (AMD EPYC, Intel Xeon).", "a search for a fragment's poses with the learned potential PET-MAD (65 atoms): 48 s on 16 vCPUs (AMD EPYC).", "a search for a fragment's poses among spectators with the learned potential PET-MAD (73 atoms): 198 s on 16 vCPUs (Intel Xeon).", "r²SCAN+rVV10 single point on a slab in our DFT code, with a search for lower electronic states, 2 runs (72 to 73 atoms): 84 to 90 s each on 16 vCPUs (AMD EPYC).", "optB88-vdW single point on a slab in our DFT code, with a search for lower electronic states, 2 runs (72 to 73 atoms): 31 to 42 s each on 16 vCPUs (AMD EPYC, Intel Xeon).", "RPBE single point on a slab in our DFT code, with a search for lower electronic states, 2 runs (72 to 73 atoms): 19 to 37 s each on 16 vCPUs (AMD EPYC).", "rev-vdW-DF2 force constants of an adsorbate by finite differences in our DFT code (73 atoms): 53 s on 16 vCPUs (AMD EPYC)."]}